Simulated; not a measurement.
{"material": "amorphous SiO₂/largely crystalline HfO₂ with an oxide layer of 50% Ac and 50% Hg", "family": "dipole layers between amorphous silica and largely crystalline hafnia", "design": {"dopant": "Hg", "codopant": "Ac", "share": 50}, "added_cations_1e14_per_cm2": {"Ac": 3.63, "Hg": 3.63}, "method": "Learned potentials made this structure. NEP89 quenched the two films, and PET-MAD relaxed them, and then, with every mass set to 25 u, melted the middle of the stack at 5000 K, held it at 3200 K for 4.5 ps, cooled it to 1400 K in 9 ps and then to 100 K, and relaxed it. r²SCAN at 500 eV (PAW, Γ point, dipole correction) then relaxed it for up to 12 steps, towards 0.12 eV/Å. Atoms tagged 0 stayed where the potentials put them, and those tagged 2 moved as one body. The undoped stacks' and crystalline oxides' values were calculated beforehand in the DFT code, with the same PAW files. A threshold shift is the vacuum step of a blank, which is the same stack with a layer of HfO₂, less this stack's.", "check_against_measurements": "This method missed its check: for six elements, differences between mean shifts were 0.32 V off, where 0.25 was allowed and predicting no change gives 0.44. That supports a large change's direction, and not its size. The other quantities are unchecked. No measured shift was compared for Ac. No measured shift was compared for Hg.", "limits": "There is no silicon channel, gate metal or fixed charge, and the layer was put at the interface by hand. The potentials have no explicit long-range electrostatics. PET-MAD's energies favour large dipoles more than r²SCAN's do, so it probably exaggerates differences between layers. The slab's free faces can set its gap. The melt's height is fixed by an assumed volume for each oxide, which the added thickness mostly repeats.", "note": "This is one small glass. Its step scatters from glass to glass by 0.6 to 1.2 V, depending on the layer, so only the mean of many is a prediction. A state's shares are as the DFT code divides it among the atoms, and another division would give other shares.", "zero_of_the_shifts": "The blank only adds HfO₂ to HfO₂, which should shift nothing, yet its vacuum step lies 0.26 ± 0.05 V from that of the stack with no layer, for an unknown cause. So the zero of these shifts is unsure by about that much, and those from the blank were mostly more negative than the measured ones.", "r2SCAN": {"vacuum_step_hafnia_less_silica_eV": -0.336, "slab_gap_eV": 2.483, "highest_filled_state_shares": {"O": 0.95, "Si": 0.0, "Hf": 0.05, "Ac": 0.0, "Hg": 0.0}, "lowest_empty_state_shares": {"O": 0.35, "Si": 0.01, "Hf": 0.02, "Ac": 0.0, "Hg": 0.61}, "threshold_shift_V": -0.941, "largest_force_left_eV_per_angstrom": 1.56, "dopants": {"Ac": {"effective_coordination_number": 5.25, "oxygen_bond_angstrom": 2.516, "share_of_its_oxygens_on_Si": 0.18, "share_of_its_oxygens_on_Hf": 0.86}, "Hg": {"effective_coordination_number": 3.11, "oxygen_bond_angstrom": 2.357, "share_of_its_oxygens_on_Si": 0.75, "share_of_its_oxygens_on_Hf": 0.25}}, "Si_O_Si_bridges": 44, "oxygens_on_one_Si": 8, "O_O_bonds": 1}, "structure_from_the_learned_potentials": {"cell_angstrom": [10.5, 10.5, 30.0], "elements": "O O O O O O Si O Si Si Si O O O O O Si Si Si O O O O O O Si Si Si O O O Si O O O O Si O O O O Si O O O O Si Si O O Si Si O O Si O O O O O Si Si Si Si O O O Si O O O Si O O Hf O O Hf Hf Hf O O O Hf O O O O Hf O O O Hf O O Hf O O O O Hf O Hf O O Hf O O O O O O Hf Hf Hf O Hf Hf O O O Hf Hf O Hf O O O Hf O Hf O O O O O O O O Hf Hf O O Hf Ac O Ac Ac O O O O O O O Hg O Ac Hg Hg Hg O", "tags": "010001100100101110101101100111011110100001101111011100001100000110101010222211121121122122122121222111221222211122111111122211121211212121222211111111111111111111", "positions_angstrom": [[2.609, 7.785, 8.479], [6.927, 2.144, 11.806], [5.663, 5.964, 8.696], [4.306, 8.141, 6.531], [8.296, 1.01, 6.367], [6.767, 8.428, 14.538], [6.603, 0.557, 12.104], [8.242, 5.737, 7.691], [5.286, 4.387, 8.63], [9.536, 0.008, 12.425], [10.488, 8.053, 6.645], [6.395, 3.799, 7.62], [5.642, 4.231, 12.644], [2.153, 3.563, 5.911], [5.583, 3.758, 10.095], [10.268, 9.085, 12.782], [5.548, 4.35, 14.266], [8.825, 5.439, 6.204], [1.218, 7.294, 9.298], [3.838, 4.085, 7.968], [4.135, 1.557, 9.518], [6.608, 3.416, 15.061], [0.274, 1.742, 6.201], [7.957, 10.206, 12.238], [4.585, 9.544, 15.527], [6.728, 1.001, 6.698], [0.624, 3.317, 6.445], [7.09, 6.893, 14.192], [7.762, 6.915, 9.972], [10.053, 0.468, 10.975], [6.477, 1.127, 8.326], [5.339, 0.513, 9.316], [5.841, 5.93, 14.625], [5.813, 0.043, 10.792], [2.385, 3.582, 10.069], [6.797, 8.0, 7.715], [0.936, 4.055, 9.517], [1.538, 8.068, 6.127], [9.853, 0.628, 8.395], [2.889, 5.972, 6.456], [6.051, 10.086, 6.274], [0.37, 7.633, 12.217], [1.643, 1.116, 9.549], [4.785, 4.361, 5.551], [2.865, 1.802, 11.886], [0.971, 5.683, 9.601], [2.788, 2.01, 10.295], [0.04, 1.32, 9.722], [9.567, 6.902, 5.907], [10.366, 2.937, 10.156], [6.04, 9.852, 14.892], [8.139, 6.242, 11.401], [9.976, 4.324, 5.875], [4.895, 9.647, 8.595], [7.15, 6.618, 8.508], [6.222, 2.207, 5.714], [9.665, 6.608, 11.778], [2.082, 7.158, 19.863], [7.487, 4.775, 5.442], [0.604, 3.731, 7.999], [3.409, 4.463, 6.434], [5.507, 8.925, 7.277], [6.265, 3.812, 6.0], [6.514, 3.69, 11.427], [1.143, 7.981, 10.766], [0.049, 7.833, 8.296], [9.739, 1.169, 13.541], [2.859, 7.511, 6.895], [7.847, 4.624, 11.259], [9.984, 9.557, 6.296], [5.795, 0.24, 13.475], [9.77, 0.587, 6.788], [8.826, 3.687, 22.544], [1.833, 8.938, 22.551], [7.077, 10.352, 23.03], [3.577, 1.292, 24.558], [8.865, 5.116, 18.84], [3.448, 9.27, 17.249], [0.327, 6.137, 19.292], [5.328, 2.439, 24.132], [10.372, 5.129, 20.948], [10.179, 2.404, 19.915], [3.582, 8.983, 24.51], [0.347, 2.325, 16.074], [8.47, 6.418, 14.903], [1.83, 6.216, 22.742], [7.079, 6.542, 24.554], [5.485, 4.802, 18.787], [7.078, 5.101, 23.028], [1.829, 3.688, 22.547], [2.104, 1.634, 15.062], [5.331, 3.685, 22.545], [3.578, 10.351, 23.033], [7.103, 5.026, 20.939], [8.828, 8.936, 22.548], [5.427, 3.596, 20.43], [0.08, 6.542, 24.556], [5.327, 0.964, 22.744], [7.079, 1.293, 24.554], [4.406, 2.116, 19.754], [8.852, 5.445, 16.67], [1.73, 4.821, 18.948], [8.827, 2.439, 24.129], [3.58, 3.734, 24.504], [7.211, 2.669, 19.837], [1.831, 7.687, 24.134], [1.829, 0.966, 22.743], [0.078, 1.294, 24.556], [3.58, 6.54, 24.554], [3.466, 7.344, 17.468], [4.541, 1.631, 16.87], [8.416, 10.094, 18.51], [0.078, 10.353, 23.032], [3.579, 5.101, 23.028], [6.882, 6.252, 19.249], [5.033, 7.136, 19.738], [5.417, 8.999, 20.374], [3.314, 2.922, 16.269], [3.717, 4.758, 20.801], [0.058, 6.372, 17.063], [1.155, 4.03, 14.886], [5.329, 7.688, 24.13], [1.829, 2.439, 24.132], [0.078, 8.984, 24.507], [3.57, 5.801, 18.895], [1.767, 8.762, 15.995], [3.565, 9.812, 20.922], [8.828, 0.963, 22.742], [1.725, 9.064, 20.296], [5.327, 8.936, 22.545], [8.788, 9.377, 20.288], [6.974, 10.307, 20.892], [5.329, 6.213, 22.739], [10.192, 8.123, 19.373], [7.076, 8.985, 24.504], [9.211, 3.499, 16.39], [7.079, 3.736, 24.506], [10.056, 0.59, 16.258], [0.076, 3.735, 24.503], [0.078, 5.103, 23.029], [8.829, 7.688, 24.133], [8.829, 6.215, 22.742], [0.115, 10.174, 20.942], [8.867, 3.678, 20.387], [9.473, 9.008, 16.731], [4.018, 4.017, 14.625], [2.165, 6.271, 15.5], [1.988, 2.589, 19.956], [7.112, 0.112, 15.823], [7.197, 6.818, 12.566], [3.438, 4.732, 17.122], [1.661, 2.536, 17.491], [7.522, 6.769, 17.426], [5.09, 9.678, 18.515], [1.329, 7.035, 13.321], [1.935, 3.129, 13.18], [2.116, 9.966, 18.595], [6.477, 1.166, 18.063], [8.101, 2.138, 14.448], [3.289, 9.444, 12.022], [2.233, 10.099, 14.352], [7.391, 7.9, 20.25]]}, "structure_after_r2SCAN": {"cell_angstrom": [10.5, 10.5, 30.0], "elements": "O O O O O O Si O Si Si Si O O O O O Si Si Si O O O O O O Si Si Si O O O Si O O O O Si O O O O Si O O O O Si Si O O Si Si O O Si O O O O O Si Si Si Si O O O Si O O O Si O O Hf O O Hf Hf Hf O O O Hf O O O O Hf O O O Hf O O Hf O O O O Hf O Hf O O Hf O O O O O O Hf Hf Hf O Hf Hf O O O Hf Hf O Hf O O O Hf O Hf O O O O O O O O Hf Hf O O Hf Ac O Ac Ac O O O O O O O Hg O Ac Hg Hg Hg O", "tags": "010001100100101110101101100111011110100001101111011100001100000110101010222211121121122122122121222111221222211122111111122211121211212121222211111111111111111111", "positions_angstrom": [[2.609, 7.785, 8.479], [6.901, 2.154, 11.774], [5.663, 5.964, 8.696], [4.306, 8.141, 6.531], [8.296, 1.01, 6.367], [7.224, 8.449, 14.637], [6.63, 0.555, 12.014], [8.242, 5.737, 7.691], [5.286, 4.387, 8.63], [9.541, -0.018, 12.317], [10.488, 8.053, 6.645], [6.395, 3.799, 7.62], [5.588, 4.12, 12.801], [2.153, 3.563, 5.911], [5.518, 3.81, 10.144], [10.198, 9.041, 12.762], [5.668, 4.406, 14.426], [8.825, 5.439, 6.204], [1.21, 7.287, 9.289], [3.838, 4.085, 7.968], [4.142, 1.618, 9.363], [6.887, 3.638, 15.171], [0.274, 1.742, 6.201], [7.99, 10.214, 11.951], [4.765, 9.246, 15.291], [6.728, 1.001, 6.698], [0.624, 3.317, 6.445], [7.217, 6.886, 14.142], [7.768, 6.92, 9.957], [10.25, 0.383, 10.936], [6.477, 1.127, 8.326], [5.316, 0.536, 9.276], [5.901, 6.022, 14.601], [5.716, 0.097, 10.771], [2.384, 3.623, 10.056], [6.797, 8.0, 7.715], [0.922, 4.06, 9.517], [1.538, 8.068, 6.127], [9.853, 0.628, 8.395], [2.889, 5.972, 6.456], [6.051, 10.086, 6.274], [0.325, 7.615, 12.174], [1.687, 1.171, 9.454], [4.785, 4.361, 5.551], [3.015, 1.818, 11.779], [0.95, 5.686, 9.592], [2.833, 2.059, 10.204], [0.088, 1.317, 9.694], [9.567, 6.902, 5.907], [10.376, 2.92, 10.157], [6.209, 9.785, 14.814], [8.1, 6.256, 11.394], [9.976, 4.324, 5.875], [4.895, 9.647, 8.595], [7.15, 6.618, 8.508], [6.222, 2.207, 5.714], [9.64, 6.568, 11.753], [2.188, 7.043, 19.685], [7.487, 4.775, 5.442], [0.604, 3.731, 7.999], [3.409, 4.463, 6.434], [5.507, 8.925, 7.277], [6.265, 3.812, 6.0], [6.439, 3.7, 11.491], [1.106, 7.989, 10.742], [0.049, 7.833, 8.296], [9.676, 1.189, 13.374], [2.859, 7.511, 6.895], [7.751, 4.652, 11.324], [9.984, 9.557, 6.296], [5.922, 0.133, 13.402], [9.77, 0.587, 6.788], [9.017, 3.654, 22.343], [2.024, 8.905, 22.35], [7.268, 10.319, 22.828], [3.768, 1.259, 24.357], [8.999, 5.111, 18.657], [3.686, 9.251, 17.082], [0.439, 6.132, 18.98], [5.519, 2.406, 23.931], [10.69, 5.016, 20.639], [10.325, 2.379, 19.734], [3.773, 8.95, 24.308], [0.463, 2.205, 15.936], [8.597, 6.207, 14.678], [2.021, 6.183, 22.54], [7.27, 6.51, 24.353], [5.61, 4.846, 18.55], [7.269, 5.068, 22.827], [2.02, 3.655, 22.346], [2.331, 1.513, 14.946], [5.522, 3.652, 22.344], [3.769, 10.318, 22.832], [7.27, 5.027, 20.727], [9.019, 8.903, 22.347], [5.588, 3.605, 20.213], [0.271, 6.509, 24.355], [5.518, 0.931, 22.543], [7.27, 1.26, 24.353], [4.568, 2.201, 19.386], [8.928, 5.297, 16.466], [2.0, 4.704, 18.485], [9.018, 2.406, 23.928], [3.771, 3.701, 24.302], [7.356, 2.674, 19.689], [2.022, 7.654, 23.933], [2.02, 0.933, 22.542], [0.269, 1.261, 24.355], [3.771, 6.508, 24.353], [3.681, 7.213, 17.294], [4.476, 1.04, 16.72], [8.638, 10.085, 18.32], [0.27, 10.32, 22.831], [3.77, 5.068, 22.827], [7.071, 6.241, 19.055], [5.205, 7.099, 19.699], [5.618, 8.968, 20.238], [3.388, 2.51, 16.297], [3.846, 4.734, 20.629], [0.151, 6.261, 16.853], [1.211, 3.897, 14.74], [5.52, 7.655, 23.929], [2.02, 2.406, 23.931], [0.269, 8.951, 24.306], [3.79, 5.914, 18.878], [1.931, 8.713, 15.879], [3.746, 9.802, 20.727], [9.019, 0.93, 22.54], [1.927, 9.002, 20.136], [5.518, 8.903, 22.344], [8.967, 9.356, 20.097], [7.165, 10.305, 20.664], [5.52, 6.18, 22.538], [10.287, 7.99, 19.216], [7.267, 8.952, 24.303], [9.381, 3.347, 16.372], [7.27, 3.703, 24.305], [10.222, 0.455, 15.921], [0.267, 3.702, 24.302], [0.269, 5.07, 22.828], [9.02, 7.655, 23.932], [9.02, 6.182, 22.541], [0.329, 10.123, 20.714], [9.022, 3.644, 20.207], [9.398, 8.922, 16.401], [4.221, 4.045, 15.069], [2.281, 6.257, 15.328], [2.128, 2.485, 19.939], [7.156, 0.218, 15.737], [7.147, 6.919, 12.509], [3.045, 4.549, 17.333], [1.746, 2.267, 17.417], [7.654, 6.697, 17.194], [5.312, 9.511, 18.346], [1.324, 7.016, 13.245], [2.067, 3.051, 13.097], [2.333, 9.831, 18.44], [6.622, 1.071, 18.006], [8.15, 2.172, 14.399], [3.342, 9.445, 11.75], [2.381, 9.868, 14.159], [7.555, 7.899, 20.03]]}, "run_times": ["melt and quench of 2 cells with the learned potential PET-MAD, 64 runs (162 atoms): 2,187 to 12,971 s each on 4 vCPUs (AMD EPYC, Intel Xeon).", "r²SCAN relaxation, 117 runs (162 atoms): 395 to 4,771 s each on 16 vCPUs (AMD EPYC, Intel Xeon).", "HSE06 single point (162 atoms): 1,364 s on 16 vCPUs (AMD EPYC)."]}